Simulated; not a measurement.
{"formula": "MgRuGe", "space_group": "P4/nmm", "property": "orbital make-up of the electronic states", "method": {"name": "r²SCAN, with Löwdin's projections of the states", "program": "our DFT code", "known_error": "In our tests on 61 crystals, our DFT code and VASP agreed within 0.05 eV on a centre and 1 point on a share nine times in ten, but another choice of orbitals often changes a share by 10 to 60% of itself, and typically moves a centre by 0.1 eV, or by 0.3 for an early metal's d and 0.7 for a metal's p."}, "notes": ["Our DFT code projects the states on free atoms' orbitals, made orthogonal by Löwdin's method, and our own script averages over energy, so counts and shares are approximate.", "A shell's centre is the mean energy of the middle 80% of its filled states, over all its element's atoms, and its marks are the means around their 10% and 90% points. Its count includes its share of the bonds, so a formally empty shell has one too.", "Energies are from the Fermi level, and states are counted down to −12 eV, or −17 for Ge 4s and Ge 4p. A shell may have gaps between its marks, so its centre is a mean and needn't be a level. Weight in a distant band can pull a mark far out, and the centre too.", "Densities of states are of both spins, and are converged to about 5%, except beside narrow peaks and in dips. Those at the Fermi level are averaged over about 0.1 eV, so beside a steep edge they take in its tail.", "The rest of the states lies in shells that aren't named, such as most elements' outer s, or in no orbital, as between the atoms. Most metals' empty p shells aren't projected on, so their neighbours' counts and shares take in part of that weight."], "values": {"filled_shells": {"Ru 4d": {"electrons_per_atom": 7.7, "centre_eV": -2.14, "lower_mark_eV": -4.6, "upper_mark_eV": -0.5}, "Ge 4s": {"electrons_per_atom": 1.5, "centre_eV": -8.9, "lower_mark_eV": -10.0, "upper_mark_eV": -4.3}, "Ge 4p": {"electrons_per_atom": 3.3, "centre_eV": -3.19, "lower_mark_eV": -5.1, "upper_mark_eV": -0.9}}, "states_at_the_fermi_level_per_eV_per_atom": 0.31, "mean_states_per_eV_per_atom_in_ranges_from_the_fermi_level": {"−1.5 to 0 eV": 0.91, "−0.3 to 0 eV": 0.45, "0 to 0.3 eV": 0.25, "0 to 1.5 eV": 0.3}, "shares_at_the_fermi_level_percent": {"Ru 4d": 76, "Ge 4p": 18, "the rest": 6}, "states_at_the_fermi_level_per_eV_per_atom_of_its_element": {"Ru 4d": 0.7, "Ge 4s": 0.003, "Ge 4p": 0.16}}, "structure": {"origin_choice": 2, "cell": {"a": 4.149, "c": 6.004}, "sites": [["Mg", "2c", 0.25, 0.25, 0.3138], ["Ru", "2a", 0.75, 0.25, 0], ["Ge", "2c", 0.25, 0.25, 0.7735]], "relaxed_in": "r²SCAN", "starting_structure": "a calculated one, made by putting other elements into a structure from the Materials Project or the Crystallography Open Database and relaxing it with the learned potential PET-OMat"}, "ground_state": {"method": "r²SCAN", "program": "our DFT code", "energy_above_hull_meV_per_atom": 0, "magnetic_order": "none"}, "notes_on_the_results": {"notes": ["Within 1.5 eV of the Fermi level the density of states, per eV and atom and averaged over about 0.1 eV, is highest (1.34) at −0.90 eV. It stays above half of that from −1.38 to −0.33 eV. Within 1.5 eV of the Fermi level it is lowest (0.16) at +0.45 eV."]}, "run_times": {"this_property": ["Our DFT code, r²SCAN single point with density of states (6 atoms, 486 k-points, 2,816-point k-mesh for the density of states): 28 s on 4 vCPUs (AMD EPYC)."]}}